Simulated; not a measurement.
{"formula": "Ba2Cu2SeSF2", "space_group": "P4mm", "property": "Pockels effect", "method": {"name": "r²SCAN perturbation theory for χ⁽²⁾, the Raman tensors, the Born charges and the vibrations at Γ, in a clamped cell at 0 K and at low optical frequency", "program": "The DFT code, with our own scripts for combining those by Veithen, Gonze and Ghosez's formula", "known_error": "In our tests on ten bulk crystals with gaps over 1.5 eV in r²SCAN, a main entry was typically 16% from the measured one and 0.6 to 1.3 times it, but three or four times off against films of AlN and GaN, and other entries were rougher."}, "notes": ["r is in Voigt's notation, with x, y and z along a, b and c. Symmetry gives the entries that aren't listed, and all change sign in the inverted crystal.", "Each largest value is over all polarisations of the light and directions of the field. The field's sense, which isn't given, is the one that makes r positive, and its parts' signs follow that.", "A field E changes the refractive index n by −n³rE/2.", "Copper's filled 3d levels lie too high in r²SCAN, which often makes the gap far too narrow, so the electrons' response may be several times too large.", "The remaining notes are on the crystal's structure and ground state.", "r²SCAN puts Cu's and Ag's filled d levels too high, so such a compound's gap is typically 0.6 to 1.1 eV too narrow, and can close."], "structure": {"cell": {"a": 4.154, "c": 9.145}, "sites": [["Ba", "1a", 0, 0, 0], ["Ba", "1b", 0.5, 0.5, 0.3496], ["Cu", "2c", 0.5, 0, 0.6883], ["Se", "1a", 0, 0, 0.5295], ["S", "1b", 0.5, 0.5, 0.8239], ["F", "2c", 0.5, 0, 0.1744]], "relaxed_in": "r²SCAN", "starting_structure": "a calculated one from the Open Quantum Materials Database"}, "values": {"largest_r_pm_per_V": 0.91, "largest_n3r_pm_per_V": 10.2, "largest_n3r_over_the_permittivity_along_the_field_pm_per_V": 0.75, "of_the_largest_r": {"light_polarised": "at θ = 47° from z, at any φ", "field": "at θ = 81° from z and at the light's φ plus 180°", "electrons_part_pm_per_V": -0.03, "ions_part_pm_per_V": 0.94, "clamped_permittivity_along_the_field": 13.7, "vibrations_that_give_most": [{"frequency_cm-1": 32, "part_pm_per_V": 0.46, "kinetic_energy": "80% on Cu"}, {"frequency_cm-1": 195, "part_pm_per_V": 0.42, "kinetic_energy": "70% on S, 14% on Cu and 13% on Se"}, {"frequency_cm-1": 85, "part_pm_per_V": 0.19, "kinetic_energy": "89% on Ba"}]}, "of_the_largest_n3r": {"light_polarised": "at θ = 55° from z, at any φ", "field": "at θ = 74° from z and at the light's φ plus 180°", "refractive_index": 2.266, "r_pm_per_V": 0.88, "electrons_part_pm_per_V": -0.02, "ions_part_pm_per_V": 0.9, "vibrations_that_give_most": [{"frequency_cm-1": 32, "part_pm_per_V": 0.42, "kinetic_energy": "80% on Cu"}, {"frequency_cm-1": 195, "part_pm_per_V": 0.38, "kinetic_energy": "70% on S, 14% on Cu and 13% on Se"}]}, "r_pm_per_V": {"r51": 0.9, "r13": -0.46, "r33": 0.21}, "electrons_parts_pm_per_V": {"r51": -0.04, "r13": -0.03, "r33": -0.07}, "ions_parts_pm_per_V": {"r51": 0.94, "r13": -0.43, "r33": 0.28}, "refractive_indices_for_light_polarised": {"across c": 2.406, "along c": 2.042}}, "ground_state": {"method": "r²SCAN", "program": "dft", "energy_above_hull_meV_per_atom": 3, "magnetic_order": "none"}, "notes_on_the_results": {"notes": ["The electrons' response keeps r²SCAN's own gap, which is about 1.8 eV on its k-mesh, though a mesh can miss the band edges. The cell is clamped, as above its acoustic resonances, so the part that a piezoelectric strain adds is left out.", "An assumed error of 0.06 eV/Å² in the force constants could change the largest r by about 0.14 pm/V.", "An assumed error of 0.06 eV/Å² in the force constants could change the r in the largest n³r by about 0.13 pm/V.", "The ratio of n³r to the clamped permittivity along the field is largest for about the same light and field as n³r. That permittivity is 13.5."]}, "run_times": {"this_property": ["r²SCAN DFPT Raman tensors and χ⁽²⁾ with their ground state (8 atoms, 108 k-points, 500-point k-mesh for the density and further k-points of its own for the field's response): 1.8 min on 16 vCPUs (Intel Xeon).", "r²SCAN DFPT Γ-point phonons, permittivity and Born charges with their ground state (8 atoms, 100 k-points, further k-points of its own for the field's response): 22 s on 16 vCPUs (AMD EPYC).", "Together these used 35 vCPU-minutes."]}}